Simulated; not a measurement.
{"formula": "Sr2Cu6GaAl", "space_group": "R-3m", "property": "orbital make-up of the electronic states", "method": {"name": "r²SCAN, with Löwdin's projections of the states", "program": "our DFT code", "known_error": "In our tests on 61 crystals, our DFT code and VASP agreed within 0.05 eV on a centre and 1 point on a share nine times in ten, but another choice of orbitals often changes a share by 10 to 60% of itself, and typically moves a centre by 0.1 eV, or by 0.3 for an early metal's d and 0.7 for a metal's p."}, "notes": ["Our DFT code projects the states on free atoms' orbitals, made orthogonal by Löwdin's method, and our own script averages over energy, so counts and shares are approximate.", "A shell's centre is the mean energy of the middle 80% of its filled states, over all its element's atoms, and its marks are the means around their 10% and 90% points. Its count includes its share of the bonds, so a formally empty shell has one too.", "Energies are from the Fermi level, and states are counted down to −12 eV, or −17 for Ga 4s, Ga 4p and Al 3p. A shell may have gaps between its marks, so its centre is a mean and needn't be a level. Weight in a distant band can pull a mark far out, and the centre too.", "Densities of states are of both spins, and are converged to about 5%, except beside narrow peaks and in dips. Those at the Fermi level are averaged over about 0.1 eV, so beside a steep edge they take in its tail.", "The rest of the states lies in shells that aren't named, such as most elements' outer s, or in no orbital, as between the atoms. Most metals' empty p shells aren't projected on, so their neighbours' counts and shares take in part of that weight.", "The empty d shell of Sr is projected on for the shares, and not for the counts.", "The d shell of Sr is wide enough to take in part of the neighbours' states, so its weight at the Fermi level can be too high."], "structure": {"cell": {"a": 6.315, "c": 16.577}, "sites": [["Sr", "6c", 0, 0, 0.2084], ["Cu", "18h", 0.1293, 0.8707, 0.6219], ["Ga", "3a", 0, 0, 0], ["Al", "3b", 0, 0, 0.5]], "relaxed_in": "r²SCAN", "starting_structure": "a calculated one from the Alexandria database"}, "values": {"filled_shells": {"Cu 3d": {"electrons_per_atom": 9.8, "centre_eV": -3.15, "lower_mark_eV": -4.1, "upper_mark_eV": -2.4}, "Ga 4s": {"electrons_per_atom": 1.4, "centre_eV": -7.13, "lower_mark_eV": -8.7, "upper_mark_eV": -2.2}, "Ga 4p": {"electrons_per_atom": 3.2, "centre_eV": -2.82, "lower_mark_eV": -5.3, "upper_mark_eV": -0.6}, "Al 3p": {"electrons_per_atom": 3.1, "centre_eV": -2.51, "lower_mark_eV": -5.4, "upper_mark_eV": -0.3}}, "states_at_the_fermi_level_per_eV_per_atom": 0.44, "mean_states_per_eV_per_atom_in_ranges_from_the_fermi_level": {"−1.5 to 0 eV": 0.4, "−0.3 to 0 eV": 0.43, "0 to 0.3 eV": 0.46, "0 to 1.5 eV": 0.41}, "shares_at_the_fermi_level_percent": {"Sr 4d": 25, "Al 3p": 18, "Ga 4p": 15, "Cu 3d": 15, "Ga 4s": 1, "the rest": 26}, "states_at_the_fermi_level_per_eV_per_atom_of_its_element": {"Sr 4d": 0.55, "Cu 3d": 0.11, "Ga 4s": 0.035, "Ga 4p": 0.68, "Al 3p": 0.8}}, "ground_state": {"method": "r²SCAN", "program": "our DFT code", "energy_above_hull_meV_per_atom": 92, "magnetic_order": "none"}, "notes_on_the_results": {"notes": ["Within 1.5 eV of the Fermi level the density of states, per eV and atom and averaged over about 0.1 eV, is highest (0.62) at −1.25 eV. Within 1.5 eV of the Fermi level it is lowest (0.065) at the lower end of that range.", "The remaining notes are on the crystal's structure and ground state.", "The crystal's relaxation began in space group C2/m with 10 atoms in the primitive cell, and ended within 0.03 Å of the higher symmetry of space group R-3m."]}, "run_times": {"this_property": ["Our DFT code, r²SCAN single point with density of states, 2 runs (10 atoms, 7×7×7 k-mesh, 2,028-point k-mesh for the density of states): 73 to 84 s each on 16 vCPUs (Intel Xeon).", "Of these, the runs added for the analysis of the shells (methods run: r²SCAN) used 19 vCPU-minutes.", "Of these, the runs added for the analysis of the Fermi level (methods run: r²SCAN) used 22 vCPU-minutes.", "A calculation may also rest on runs that weren't added for it."]}}